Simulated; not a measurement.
{"formula": "KPb2F5", "space_group": "Cmcm", "property": "electric field gradients and quadrupole couplings", "method": {"name": "r²SCAN", "program": "dft", "known_error": "In our tests on 74 crystals, 83 quadrupole couplings of various elements lay typically 10% from the measured ones, and within 25% four times in five, though small ones can be far off."}, "notes": ["The gradients are for atoms at rest. Vzz is the tensor's principal value of largest size. A coupling is the size of eQVzz/h, for the isotope's tabulated quadrupole moment Q (Stone, IAEA, INDC(NDS)-0833, 2021). A site's number counts its element's sites in the structure's order.", "Spin–orbit coupling is left out, which can move the gradients at and beside Pb. In our tests it moved some heavy elements' by next to nothing, and Bi's in Bi₂Se₃ by over half.", "We haven't compared a gradient at Pb with measurement, so the known error doesn't cover it.", "The remaining notes are on the crystal's structure and ground state.", "Without spin–orbit coupling, the gap in r²SCAN of a halide of Tl or Pb is typically about 10% too narrow.", "With spin–orbit coupling a gap in r²SCAN is usually too narrow, so it needn't be nearer the real one than the gap without."], "caution": "Some of these results are doubtful; see the notes after them.", "structure": {"cell": {"a": 4.68, "b": 12.439, "c": 12.79}, "sites": [["K", "4c", 0, 0.1875, 0.25], ["Pb", "8f", 0, 0.1384, 0.5673], ["F", "4c", 0, 0.7897, 0.25], ["F", "8f", 0, 0.0506, 0.0997], ["F", "8f", 0, 0.2982, 0.0602]], "relaxed_in": "r²SCAN", "starting_structure": "a calculated one from the Alexandria database"}, "values": {"sites": {"K": {"Vzz_1e21_V_per_m2": -1.09, "asymmetry": 0.91, "Vzz_axis": "along c", "isotope": "39K", "quadrupole_coupling_size_MHz": 1.59, "highest_NQR_line_MHz": 0.897}, "Pb": {"Vzz_1e21_V_per_m2": -11.0, "asymmetry": 0.49}, "F1": {"Vzz_1e21_V_per_m2": 2.8, "asymmetry": 0.42}, "F2": {"Vzz_1e21_V_per_m2": 3.01, "asymmetry": 0.37}, "F3": {"Vzz_1e21_V_per_m2": -3.03, "asymmetry": 0.89}}}, "ground_state": {"method": "r²SCAN", "program": "dft", "energy_above_hull_meV_per_atom": 72, "magnetic_order": "none"}, "notes_on_the_results": {"notes": ["Where the asymmetry is near 1, Vzz's sign and axis say little."]}, "run_times": {"this_property": ["r²SCAN single point with electric field gradients (16 atoms, 108 k-points): 25 s on 4 vCPUs (Intel Xeon)."]}}